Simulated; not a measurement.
{"formula": "Pb5Zr3Ti2O15", "space_group": "Cmm2", "property": "Pockels effect", "method": {"name": "r²SCAN perturbation theory for χ⁽²⁾, the Raman tensors, the Born charges and the vibrations at Γ, in a clamped cell at 0 K and at low optical frequency", "program": "The DFT code, with our own scripts for combining those by Veithen, Gonze and Ghosez's formula", "known_error": "In our tests of χ⁽²⁾, from which the electrons' part follows, on 17 crystals with gaps over 1.5 eV in r²SCAN, a main entry was typically 15% from the one measured with infrared light and at worst 3 times it, in NaNO₂, and small entries were far rougher."}, "notes": ["The electrons' response keeps r²SCAN's own gap, which is about 2.8 eV on its k-mesh, though a mesh can miss the band edges. The electrons' part of r doesn't rest on the vibrations, and is given for its own best directions.", "Where a cation has a lone pair, as Pb, Bi and Sn can, r²SCAN can greatly overstate the polar distortion, as it did in PbTiO₃ and Sn₂P₂S₆.", "The values leave out spin–orbit coupling.", "The remaining notes are on the crystal's structure and ground state.", "The gap in r²SCAN is typically 20 to 30% too narrow, by our tests."], "caution": "Some of these results are doubtful; see the notes after them.", "values": {"largest_r_pm_per_V": null, "largest_n3r_pm_per_V": null, "largest_n3r_over_the_permittivity_along_the_field_pm_per_V": null, "largest_electrons_part_pm_per_V": 1.5, "refractive_indices_for_light_polarised": {"along a": 2.421, "along b": 2.42, "along c": 2.355}}, "measured": ["Measured on PbZr0.6Ti0.4O3 (alloy, R3m): refractive index 2.45 (film, at 800 nm, ellipsometry)."], "structure": {"cell": {"a": 5.692, "b": 28.484, "c": 4.302}, "sites": [["Pb", "2a", 0, 0, 0], ["Pb", "4e", 0, 0.2032, 0.0131], ["Pb", "4e", 0, 0.3966, 0.0047], ["Zr", "2b", 0, 0.5, 0.5668], ["Zr", "4e", 0, 0.1037, 0.5698], ["Ti", "4e", 0, 0.2977, 0.5634], ["O", "2b", 0, 0.5, 0.1096], ["O", "4c", 0.25, 0.25, 0.6586], ["O", "4e", 0, 0.1043, 0.1116], ["O", "4e", 0, 0.2967, 0.1571], ["O", "8f", 0.2369, 0.3457, 0.6532], ["O", "8f", 0.2477, 0.0516, 0.6505]], "relaxed_in": "r²SCAN", "starting_structure": "a calculated one from the Alexandria database"}, "ground_state": {"method": "r²SCAN", "program": "dft", "energy_above_hull_meV_per_atom": 31, "magnetic_order": "none"}, "notes_on_the_results": {"notes": ["No r is given. A vibration at Γ is imaginary, at 48i cm⁻¹, so in r²SCAN the crystal would distort, unless zero-point motion or heat holds it. The ions' response is given only at a minimum. That vibration's kinetic energy is 57% Pb and 38% O. Moving the atoms along the vibration at 48i cm⁻¹ would lower the space group to Cm."]}, "run_times": {"this_property": ["r²SCAN DFPT Raman tensors and χ⁽²⁾ with their ground state (25 atoms, 12 k-points, 84-point k-mesh for the density and further k-points of its own for the field's response): 3.9 min on 16 vCPUs (AMD EPYC).", "r²SCAN DFPT Γ-point phonons, permittivity and Born charges with their ground state (25 atoms, 30 k-points, further k-points of its own for the field's response): 2.6 min on 16 vCPUs (AMD EPYC).", "Together these used 1.8 vCPU-hours."]}}